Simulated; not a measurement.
{"formula": "Ti5WRh4", "space_group": "P4/mmm", "property": "Bader charges", "method": {"name": "r²SCAN, with Bader's analysis of the density", "program": "our DFT code", "known_error": "In our tests on over 100 crystals, our DFT code's and VASP's mean charges of an element differed by 0.01 e in the median, and by about 0.3 e at most, in perchlorates, where our DFT code's match a calculation with all the electrons."}, "notes": ["Sites are numbered by element in the order of the structure's list, and are given only where an element's atoms differ by 0.05 e or more.", "A Bader charge is not an oxidation state: in a salt it's usually smaller, and in an alloy it also counts how the atoms share the space.", "Our own script averages the atoms' charges, and gives any maximum of the density on a bond between two like atoms of a non-metal or metalloid to those atoms.", "Electrons between the atoms, as in an electride, count as an atom's unless the density has a maximum there.", "The values leave out spin–orbit coupling."], "values": {"mean_charges_e": {"Ti": 1.39, "W": -1.22, "Rh": -1.44}, "charges_of_unlike_sites_e": {"Ti1": 1.46, "Ti2": 1.47, "Ti3": 1.28}, "mean_basin_volumes_Å3": {"Ti": 9.6, "W": 21.1, "Rh": 20.1}}, "structure": {"cell": {"a": 3.131, "c": 15.263}, "sites": [["Ti", "1a", 0, 0, 0], ["Ti", "2g", 0, 0, 0.1978], ["Ti", "2g", 0, 0, 0.4], ["W", "1d", 0.5, 0.5, 0.5], ["Rh", "2h", 0.5, 0.5, 0.0982], ["Rh", "2h", 0.5, 0.5, 0.2925]], "relaxed_in": "r²SCAN", "starting_structure": "a calculated one from the Alexandria database"}, "ground_state": {"method": "r²SCAN", "program": "our DFT code", "energy_above_hull_meV_per_atom": 31, "magnetic_order": "none"}, "run_times": {"this_property": ["Our DFT code, r²SCAN single point with Bader charges (10 atoms, 576 k-points): 28 s on 4 vCPUs (AMD EPYC)."]}}